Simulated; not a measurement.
{"material": "amorphous Ge₂₄As₁₅S₃₂Te₂₉", "nominal_atomic_percent": {"As": 15.0, "Ge": 24.0, "S": 32.0, "Te": 29.0}, "how_its_cells_were_made": "A learned potential (a NEP) cooled 6 melts of about 100 atoms (starting temperature 1200 K) at 0.7 K/ps, under 0.3 GPa, and another, PET-MAD, annealed them. VASP, in r²SCAN+rVV10 without spin, then relaxed each glass's atoms and volume at 0 K. The melts were cooled under a load, which was chosen to bring six trial glasses near their measured densities. So fast a quench leaves more disorder than a real glass has, and the composition may really crystallise or unmix.", "cell": "Number 6 of 6. One cell's values scatter about the glass's.", "atoms_in_the_cell": {"As": 16, "Ge": 24, "S": 32, "Te": 29}, "structure": {"method": "A learned potential's quench, last relaxed in r²SCAN+rVV10 by our DFT code.", "cubic_cell_side_angstrom": 14.425, "positions_angstrom": {"As": [[7.41, 7.44, 12.42], [3.49, 9.63, 7.45], [12.83, 7.56, 14.4], [9.88, 5.62, 2.01], [0.9, 10.38, 14.28], [7.47, 4.55, 5.55], [13.77, 11.06, 2.3], [8.51, 14.34, 6.66], [10.5, 5.47, 12.75], [0.38, 8.31, 1.11], [4.24, 7.04, 4.04], [11.54, 4.7, 0.43], [14.23, 14.39, 4.14], [13.11, 13.49, 2.17], [11.47, 5.06, 3.82], [3.33, 2.15, 3.03]], "Ge": [[6.49, 11.64, 11.83], [5.05, 6.59, 0.25], [13.03, 0.09, 9.14], [8.67, 11.21, 8.72], [1.63, 12.98, 8.21], [12.06, 3.21, 8.23], [13.98, 1.29, 14.21], [12.15, 6.15, 9.9], [0.79, 1.95, 3.09], [1.19, 14.38, 11.46], [7.3, 8.42, 6.73], [8.65, 14.07, 13.73], [11.35, 7.68, 1.96], [11.98, 9.68, 13.6], [9.28, 0.42, 3.07], [10.65, 10.02, 2.45], [2.86, 11.2, 11.5], [10.73, 2.43, 0.52], [2.72, 6.44, 7.95], [3.36, 4.78, 0.74], [11.2, 8.9, 10.17], [10.04, 1.42, 10.37], [3.32, 5.04, 11.66], [1.83, 13.05, 4.01]], "S": [[7.68, 12.23, 7.01], [12.24, 10.73, 3.93], [13.5, 2.22, 9.61], [2.52, 9.5, 12.89], [12.6, 7.05, 3.74], [3.75, 2.57, 0.82], [1.98, 5.24, 13.45], [10.99, 1.84, 2.66], [10.12, 7.0, 9.59], [2.4, 13.0, 12.75], [10.31, 9.55, 12.1], [0.98, 1.87, 12.59], [0.25, 13.78, 0.56], [10.95, 14.38, 8.51], [13.26, 8.03, 10.34], [7.29, 6.35, 14.41], [12.28, 4.69, 11.59], [4.16, 7.89, 8.83], [11.86, 1.14, 13.49], [8.76, 13.35, 1.57], [14.23, 2.93, 1.31], [10.0, 13.87, 4.92], [13.61, 13.46, 11.02], [8.41, 12.21, 10.73], [13.72, 10.73, 12.73], [1.26, 10.94, 3.52], [7.54, 9.29, 8.84], [14.08, 13.58, 7.38], [4.82, 11.18, 10.39], [10.97, 11.16, 0.54], [9.96, 3.32, 8.92], [12.96, 5.27, 8.02]], "Te": [[6.96, 9.77, 13.59], [4.71, 7.31, 12.11], [5.88, 2.83, 9.21], [7.39, 0.62, 9.85], [7.28, 2.02, 3.49], [5.98, 13.52, 13.48], [14.25, 3.71, 4.92], [6.62, 6.03, 3.47], [12.21, 2.02, 5.94], [3.24, 12.63, 6.21], [11.22, 10.81, 8.46], [8.36, 10.55, 3.48], [8.14, 2.36, 14.41], [9.92, 5.41, 5.99], [2.25, 5.4, 2.94], [1.53, 8.16, 6.39], [4.4, 8.53, 1.84], [3.88, 4.53, 6.51], [2.78, 0.48, 9.49], [3.72, 13.98, 2.46], [1.43, 5.26, 9.89], [6.23, 0.29, 5.33], [1.26, 10.74, 9.52], [8.65, 3.7, 12.0], [6.76, 6.03, 7.62], [1.81, 2.72, 6.71], [4.65, 2.81, 11.73], [9.36, 8.48, 5.18], [5.39, 9.6, 5.43]]}}, "density": {"method": "The volume that VASP's r²SCAN+rVV10 gave after the learned potential's quench.", "known_error": "It was about 4% under the measured density in 32 chalcogenide glasses and films.", "g_per_cm3": 4.24}, "thermal_conductivity": {"method": "Calculated by the harmonic theory of Allen and Feldman, in r²SCAN+rVV10 without spin, by our plane-wave PAW DFT code. That relaxed the cell's atoms again at its volume, to 0.003 eV/Å, and found its force constants by perturbation theory, at 300 eV and Γ. They were interpolated to 4×4×4 wavevectors. The long-ranged forces of the Born charges are left out in this cell, where the filled and empty levels at that k-point, which may be a defect's, lie within 0.5 eV, and the levels there are smeared by 0.05 eV. A mode's diffusivity sums its couplings to the others by the heat flux, and we gave that sum's delta function a Gaussian's standard deviation of 0.46 meV, which is four spacings of the lower half of the modes. The modes have Bose–Einstein statistics, and the structure is frozen at every temperature. Anharmonicity, the long free paths of sound waves, any electrons' heat and a film's interfaces are left out.", "known_error": "It usually reads low, and it failed its check on changes. For about 35 chalcogenide glasses and films at room temperature, it gave a median of about 0.75 of the measured value, and 0.6 to 1.15 for eight in ten. Most bulk selenides read about 0.7, as did Ge₂Sb₂Te₅, the best-measured film, while one laboratory's films and two Te-rich glasses mostly read high. It followed the changes among bulk Ge–Ga–Se glasses, but among like tellurides it did worse than assuming none. Other temperatures are unchecked, and many such glasses soften or crystallise below 600 K.", "at_300_k_w_per_m_k": 0.148, "along_x_y_and_z_at_300_k_w_per_m_k": [0.118, 0.166, 0.161], "by_temperature_w_per_m_k": {"100 K": 0.133, "150 K": 0.141, "200 K": 0.145, "250 K": 0.147, "300 K": 0.148, "400 K": 0.149, "500 K": 0.15, "600 K": 0.15}}, "run_times": ["r²SCAN+rVV10 relaxation, perturbation theory and Allen–Feldman sums in our DFT code (101 atoms): 825 s on 16 vCPUs (AMD EPYC)."]}